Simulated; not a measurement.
{"formula": "CuHfZrS4", "space_group": "Imma", "property": "electric field gradients and quadrupole couplings", "method": {"name": "r²SCAN", "program": "dft", "known_error": "In our tests on 74 crystals, 83 quadrupole couplings of various elements lay typically 10% from the measured ones, and within 25% four times in five, though small ones can be far off."}, "notes": ["The gradients are for atoms at rest. Vzz is the tensor's principal value of largest size. A coupling is the size of eQVzz/h, for the isotope's tabulated quadrupole moment Q (Stone, IAEA, INDC(NDS)-0833, 2021). A site's number counts its element's sites in the structure's order.", "Spin–orbit coupling is left out, which can move the gradients at and beside Hf. In our tests it moved some heavy elements' by next to nothing, and Bi's in Bi₂Se₃ by over half."], "caution": "Some of these results are doubtful; see the notes after them.", "values": {"sites": {"Cu": {"Vzz_1e21_V_per_m2": -0.06, "asymmetry": 0.34, "Vzz_axis": "along c", "isotope": "63Cu", "quadrupole_coupling_size_MHz": 0.307, "highest_NQR_line_MHz": 0.157}, "Hf": {"Vzz_1e21_V_per_m2": 4.82, "asymmetry": 0.92, "isotope": "177Hf", "quadrupole_coupling_size_MHz": 393, "highest_NQR_line_MHz": 76.5}, "Zr": {"Vzz_1e21_V_per_m2": 1.87, "asymmetry": 0.8, "isotope": "91Zr", "quadrupole_coupling_size_MHz": 7.96, "highest_NQR_line_MHz": 2.18}, "S1": {"Vzz_1e21_V_per_m2": 2.66, "asymmetry": 0.22, "isotope": "33S", "quadrupole_coupling_size_MHz": 4.46, "highest_NQR_line_MHz": 2.25}, "S2": {"Vzz_1e21_V_per_m2": 2.53, "asymmetry": 0.31, "isotope": "33S", "quadrupole_coupling_size_MHz": 4.24, "highest_NQR_line_MHz": 2.15}}}, "structure": {"cell": {"a": 7.29, "b": 7.357, "c": 10.378}, "sites": [["Cu", "4e", 0, 0.25, 0.6276], ["Hf", "4a", 0, 0, 0], ["Zr", "4c", 0.25, 0.25, 0.25], ["S", "8h", 0, 0.0013, 0.2458], ["S", "8i", 0.2449, 0.25, 0.0003]], "relaxed_in": "r²SCAN", "starting_structure": "a calculated one from the Alexandria database"}, "ground_state": {"method": "r²SCAN", "program": "dft", "energy_above_hull_meV_per_atom": 15, "magnetic_order": "none"}, "notes_on_the_results": {"notes": ["At Cu, a coarser mesh of k-points changes the gradient by 40%.", "By Löwdin's projections, Cu's d orbitals hold 9.76 electrons, and dxy + dx²−y² − (dxz + dyz)/2 − dz² is 0.00, with z along the axis of Vzz. These counts move charge from anions to cations, so they compare only between sites with like neighbours, and to about 0.03 electron. A positive imbalance makes Vzz more positive, but uneven p orbitals, which aren't counted, often outweigh it.", "At Hf, Zr, S1 and S2, a coarser mesh of k-points may change the gradient by up to a quarter, or by 0.04 × 10²¹ V/m² where it is small.", "Where the asymmetry is near 1, Vzz's sign and axis say little."]}, "run_times": {"this_property": ["r²SCAN single point with electric field gradients, 2 runs (14 atoms): 13 s (7×7×7 k-mesh) and 21 s (9×9×9 k-mesh) on 16 vCPUs (AMD EPYC).", "r²SCAN single point (14 atoms, 7×7×7 k-mesh): 16 s on 16 vCPUs (AMD EPYC).", "Together these used 13 vCPU-minutes."]}}